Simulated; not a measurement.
{"formula": "SrLa3Zn4", "space_group": "P4/mmm", "property": "orbital make-up of the electronic states", "method": {"name": "r²SCAN, with Löwdin's projections of the states", "program": "our DFT code", "known_error": "In our tests on 61 crystals, our DFT code and VASP agreed within 0.05 eV on a centre and 1 point on a share nine times in ten, but another choice of orbitals often changes a share by 10 to 60% of itself, and typically moves a centre by 0.1 eV, or by 0.3 for an early metal's d and 0.7 for a metal's p."}, "notes": ["Our DFT code projects the states on free atoms' orbitals, made orthogonal by Löwdin's method, and our own script averages over energy, so counts and shares are approximate.", "A shell's centre is the mean energy of the middle 80% of its filled states, over all its element's atoms, and its marks are the means around their 10% and 90% points. Its count includes its share of the bonds, so a formally empty shell has one too.", "In our tests against measurement (in arXiv:1505.05245 and arXiv:2007.11150), r²SCAN put the d states of Zn and Cd 1.6 to 3.2 eV too high.", "Energies are from the Fermi level, and states are counted down to −12 eV, or −17 for La 5d and Zn 3d. A shell may have gaps between its marks, so its centre is a mean and needn't be a level. Weight in a distant band can pull a mark far out, and the centre too.", "Densities of states are of both spins, and are converged to about 5%, except beside narrow peaks and in dips. Those at the Fermi level are averaged over about 0.1 eV, so beside a steep edge they take in its tail.", "The rest of the states lies in shells that aren't named, such as most elements' outer s, or in no orbital, as between the atoms. Most metals' empty p shells aren't projected on, so their neighbours' counts and shares take in part of that weight.", "The empty d shell of Sr is projected on for the shares, and not for the counts.", "The d shells of Sr and La are wide enough to take in part of the neighbours' states, so their weight in the filled states and at the Fermi level can be too high.", "The f shell of La is empty in the free atom, so its count is mixed in from other states, and its weight in the filled states and at the Fermi level depends much on the projection."], "caution": "The crystal's structure or ground state is in some doubt; see the notes after the results.", "values": {"filled_shells": {"La 5d": {"electrons_per_atom": 2.8, "centre_eV": -1.59, "lower_mark_eV": -4.2, "upper_mark_eV": -0.2}, "La 4f": {"electrons_per_atom": 0.2, "centre_eV": -0.88, "lower_mark_eV": -3.7, "upper_mark_eV": -0.1}, "Zn 3d": {"electrons_per_atom": 10.0, "centre_eV": -7.21, "lower_mark_eV": -7.3, "upper_mark_eV": -7.1}}, "states_at_the_fermi_level_per_eV_per_atom": 0.71, "mean_states_per_eV_per_atom_in_ranges_from_the_fermi_level": {"−1.5 to 0 eV": 0.77, "−0.3 to 0 eV": 0.71, "0 to 0.3 eV": 0.99, "0 to 1.5 eV": 0.94}, "shares_at_the_fermi_level_percent": {"La 5d": 58, "Sr 4d": 10, "La 4f": 7, "Zn 3d": 1, "the rest": 24}, "states_at_the_fermi_level_per_eV_per_atom_of_its_element": {"Sr 4d": 0.58, "La 5d": 1.1, "La 4f": 0.13, "Zn 3d": 0.012}}, "structure": {"cell": {"a": 5.359, "c": 7.541}, "sites": [["Sr", "1a", 0, 0, 0], ["La", "1b", 0, 0, 0.5], ["La", "1c", 0.5, 0.5, 0], ["La", "1d", 0.5, 0.5, 0.5], ["Zn", "4i", 0, 0.5, 0.2581]], "relaxed_in": "r²SCAN", "starting_structure": "a calculated one from the Alexandria database"}, "ground_state": {"method": "r²SCAN", "program": "our DFT code", "energy_above_hull_meV_per_atom": 30, "magnetic_order": "ferromagnetic", "kind_of_order_is_decided_in_this_method": false}, "notes_on_the_results": {"notes": ["Within 1.5 eV of the Fermi level the density of states, per eV and atom and averaged over about 0.1 eV, is highest (2.21) at the upper end of that range. Within 1.5 eV of the Fermi level it is lowest (0.36) at +0.80 eV.", "The remaining notes are on the crystal's structure and ground state.", "The magnetic order is undecided, since a rougher run with opposed spins, which are slight within the atomic spheres, ended near or below parallel spins and wasn't followed up. DFT often gives a metal weak moments that the real one lacks, so this one's may not be real."]}, "run_times": {"this_property": ["Our DFT code, r²SCAN single point with density of states, 2 runs (8 atoms, 245 k-points, 1,296-point k-mesh for the density of states, spin-polarised): 38 to 48 s each on 16 vCPUs (AMD EPYC).", "Of these, the runs added for the analysis of the shells (methods run: r²SCAN) used 10 vCPU-minutes.", "Of these, the runs added for the analysis of the Fermi level (methods run: r²SCAN) used 13 vCPU-minutes.", "A calculation may also rest on runs that weren't added for it."]}}